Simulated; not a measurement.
{"material": "Li on c-BN(110)", "family": "contacts to nitride semiconductors", "design": {"semiconductor": "c-BN", "face": "(110)", "contact": "Li"}, "name": "Li on c-BN(110)", "semiconductor": "c-BN", "semiconductor_face": "(110)", "contact": "Li", "contact_structure": "bcc", "contact_space_group": "Im-3m", "spin": "none, so any magnetic order is left out", "terminating_element": null, "segregated_element": null, "method": "Periodic cells of alternating semiconductor and contact, each with two interfaces and its own orientation of the contact, which takes the strain. The learned potential PET-MAD chose each cell's endings and arrangement. Our DFT code then relaxed all but the semiconductor's middle in r²SCAN (PAW, 480 eV). A barrier joins r²SCAN's Fermi level to the bulk's HSE06 band edges through the electrostatic potential in that middle, with spin–orbit coupling in the valence edge. It and the interface energy are means of the cell's two interfaces. The interface energy is against the bulk semiconductor and the strained contact, whose strain energy is the learned potential's, at the chemical potentials given, which are in the middle of any range that is left free, and against the pure element for any added atoms. That with no reservoir has each cell at the potentials that favour it least, of those that the two crystals allow. A relaxation has settled once its forces are under 0.12 eV/Å and the next step promises under 0.03 eV, or once they are under 0.35 eV/Å and two steps have gained under 0.03 eV.", "check_against_measurements": {"summary": "This method failed its comparison with measurements on such contacts. Against published electron barriers of 13 contacts on GaN and AlN, it was 1.16 eV off (root mean square), though studies of n-type and p-type layers differ by more than that among themselves. Within one study, the difference between two contacts was 1.00 eV off, which is worse than the 0.42 eV of predicting none. AlGaN₂, BN, most compounds and interface energies are unchecked. That comparison came before the search was made to favour stoichiometric faces, and a rerun of most of its cases was still worse than predicting none. The calculated gaps of GaN and AlN are 3.15 and 5.61 eV, against a measured 3.43 (Liu et al., MRS Proceedings) and 6.02 (Physical Review B 82, 075208, 2010). So these values are this method's, and aren't known to be a real contact's.", "properties": {}}, "notes": ["every interface is clean and at 0 K; the search lets the outer 3 to 4 Å of each crystal mix, which for a reactive metal can take up most or all of the contact, as that may be only 11 Å thick", "the search is short and can miss the lowest arrangement, and the barriers have no image lowering or band bending", "the k-mesh is shifted to leave out the zone's centre, so states at a band's very edge aren't sampled; a negative barrier means that the Fermi level lies in the band, and its size is rough", "VASP supplied the band edges' small steps from the k-mesh to the true extrema, and the spin–orbit shift", "in choosing the cells, any more or less N than a stoichiometric face has was priced at whichever end of the semiconductor's range of chemical potentials favours it least"], "caution": "Some of these results are doubtful; see the notes after them.", "electron_barrier_eV": 1.87, "hole_barrier_eV": 3.91, "hse06_band_gap_eV": 5.78, "interface_energy_J_per_m2": 2.55, "interface_energy_with_no_reservoir_J_per_m2": 2.62, "values_are": "means over the cells", "cells_without_a_result": 0, "barrier_standard_error_eV": 0.16, "barrier_standard_error_is": "from these cells' scatter", "chemical_potentials_against_the_elements_eV": {"B": -1.32, "N": -1.32, "Li": 0.0}, "cells": [{"contact_face": "(110)", "contact_strains_percent": [4.0, 4.0], "area_angstrom2": 55.4, "formula": "B95Li35N96", "electron_barrier_eV": 1.61, "hole_barrier_eV": 4.17, "interface_energy_J_per_m2": 2.36, "rough_electron_barriers_at_the_semiconductors_upper_and_lower_faces_from_the_field_in_its_middle_eV": [1.68, 1.55], "k_mesh": [4, 4, 1], "largest_force_eV_per_angstrom": 0.152, "relaxation_settled": true, "thickest_mixed_layer_angstrom": 0.1, "contact_atoms": 35, "contact_atoms_over_3.6_angstrom_from_the_semiconductors": 24, "structure_from_the_learned_potential": {"lattice_angstrom": [[5.11, 3.613, 0.0], [-5.11, 7.227, 0.0], [2.37, -3.034, 35.142]], "species": ["Li", "Li", "Li", "Li", "Li", "Li", "Li", "Li", "Li", "Li", "Li", "N", "Li", "N", "N", "N", "N", "N", "B", "B", "B", "B", "B", "B", "B", "N", "N", "N", "N", "B", "N", "B", "B", "N", "B", "N", "N", "B", "N", "N", "N", "N", "B", "B", "B", "B", "B", "B", "B", "N", "N", "N", "B", "N", "B", "N", "N", "B", "B", "N", "N", "N", "B", "N", "N", "B", "B", "N", "B", "B", "B", "N", "N", "N", "N", "N", "N", "B", "B", "B", "B", "B", "B", "N", "N", "N", "N", "N", "N", "B", "B", "B", "B", "B", "B", "N", "N", "N", "N", "N", "N", "B", "B", "B", "B", "B", "B", "N", "N", "N", "N", "N", "N", "B", "B", "B", "B", "B", "B", "N", "N", "N", "N", "N", "N", "B", "B", "B", "B", "B", "B", "N", "N", "N", "N", "N", "N", "B", "B", "B", "B", "B", "B", "B", "B", "B", "B", "B", "B", "N", "N", "N", "N", "N", "N", "B", "B", "B", "B", "B", "B", "N", "N", "N", "N", "N", "N", "B", "B", "B", "B", "B", "B", "N", "N", "N", "N", "N", "N", "B", "B", "B", "B", "B", "B", "N", "N", "N", "N", "N", "N", "B", "B", "B", "B", "B", "B", "N", "N", "N", "N", "N", "N", "Li", "Li", "Li", "Li", "Li", "Li", "Li", "Li", "Li", "Li", "Li", "Li", "Li", "Li", "Li", "Li", "Li", "Li", "Li", "Li", "Li", "Li", "Li"], "cartesian_positions_angstrom": [[-2.095, 6.346, -14.162], [-0.082, 0.58, -13.935], [-0.86, 3.598, -13.906], [0.514, 8.188, -13.819], [2.602, 2.082, -13.673], [1.74, 5.236, -13.75], [-0.799, 6.289, -11.5], [-3.627, 6.857, -11.265], [1.0, 3.205, -11.2], [-2.532, 3.871, -11.174], [3.846, 3.54, -10.783], [-2.445, 5.728, -10.164], [-1.241, 8.736, -9.981], [2.391, 2.767, -9.74], [0.258, 9.998, -9.74], [-0.008, 6.214, -9.632], [-0.059, 2.635, -9.599], [2.531, 6.239, -9.598], [-3.752, 5.52, -9.506], [-1.26, 5.446, -9.434], [1.264, 2.007, -9.357], [1.261, 5.565, -9.334], [-1.309, 1.967, -9.317], [-5.068, 7.152, -8.418], [2.548, 3.561, -8.394], [3.842, 4.442, -8.384], [1.276, 8.117, -8.339], [-3.802, 8.124, -8.312], [1.264, 4.491, -8.308], [-0.006, 3.605, -8.289], [-1.284, 4.482, -8.286], [-0.024, 7.216, -8.292], [-2.574, 3.611, -8.279], [-1.277, 8.025, -8.256], [-2.527, 7.391, -8.046], [0.009, 9.912, -7.07], [2.565, 2.694, -7.054], [-1.263, 9.009, -7.041], [-2.577, 6.296, -7.033], [-0.004, 2.694, -7.02], [2.549, 6.302, -7.018], [0.005, 6.297, -7.016], [-3.848, 5.399, -7.019], [-1.28, 1.786, -7.0], [-1.276, 5.413, -6.98], [1.285, 1.821, -6.98], [1.269, 5.404, -6.978], [-0.001, -0.015, -5.757], [2.558, 3.598, -5.751], [3.83, 4.502, -5.76], [1.273, 8.121, -5.759], [-1.274, 8.125, -5.74], [-0.0, 7.22, -5.736], [1.278, 0.899, -5.744], [-2.557, 3.612, -5.729], [1.277, 4.494, -5.744], [-1.282, 4.51, -5.737], [-0.008, 3.607, -5.721], [-2.55, 7.235, -5.7], [-0.0, 9.932, -4.478], [2.557, 2.71, -4.474], [0.001, 6.325, -4.472], [-1.278, 9.03, -4.463], [-2.56, 6.319, -4.467], [2.558, 6.323, -4.474], [-1.277, 1.802, -4.458], [-3.837, 5.412, -4.464], [-0.007, 2.71, -4.466], [-1.276, 5.422, -4.454], [1.274, 1.813, -4.452], [1.28, 5.417, -4.457], [1.278, 8.13, -3.194], [1.278, 0.903, -3.194], [3.832, 4.517, -3.194], [-1.278, 4.517, -3.194], [-1.278, 8.13, -3.194], [1.278, 4.517, -3.194], [-2.555, 7.227, -3.194], [2.555, 3.613, -3.194], [0.0, 3.613, -3.194], [0.0, 7.227, -3.194], [-5.11, 7.227, -3.194], [-2.555, 3.613, -3.194], [-2.555, 6.323, -1.916], [2.555, 2.71, -1.916], [0.0, 2.71, -1.916], [0.0, 6.323, -1.916], [0.0, 9.936, -1.916], [2.555, 6.323, -1.916], [-1.278, 9.033, -1.916], [-1.278, 1.807, -1.916], [1.278, 5.42, -1.916], [-3.832, 5.42, -1.916], [1.278, 1.807, -1.916], [-1.278, 5.42, -1.916], [-1.278, 8.13, -0.639], [3.832, 4.517, -0.639], [1.278, 4.517, -0.639], [1.278, 8.13, -0.639], [1.278, 0.903, -0.639], [-1.278, 4.517, -0.639], [-5.11, 7.227, -0.639], [0.0, 3.613, -0.639], [-2.555, 3.613, -0.639], [-2.555, 7.227, -0.639], [2.555, 3.613, -0.639], [0.0, 7.227, -0.639], [0.0, 9.936, 0.639], [0.0, 2.71, 0.639], [2.555, 6.323, 0.639], [-2.555, 6.323, 0.639], [2.555, 2.71, 0.639], [0.0, 6.323, 0.639], [1.278, 1.807, 0.639], [1.278, 5.42, 0.639], [-1.278, 5.42, 0.639], [-1.278, 9.033, 0.639], [-1.278, 1.807, 0.639], [-3.832, 5.42, 0.639], [1.278, 0.903, 1.916], [1.278, 4.517, 1.916], [-1.278, 4.517, 1.916], [-1.278, 8.13, 1.916], [3.832, 4.517, 1.916], [1.278, 8.13, 1.916], [2.555, 3.613, 1.916], [-2.555, 3.613, 1.916], [0.0, 7.227, 1.916], [-5.11, 7.227, 1.916], [0.0, 3.613, 1.916], [-2.555, 7.227, 1.916], [2.555, 2.71, 3.194], [2.555, 6.323, 3.194], [0.0, 6.323, 3.194], [0.0, 9.936, 3.194], [0.0, 2.71, 3.194], [-2.555, 6.323, 3.194], [-1.278, 1.807, 3.194], [-1.278, 5.42, 3.194], [-3.832, 5.42, 3.194], [1.278, 1.807, 3.194], [1.278, 5.42, 3.194], [-1.278, 9.033, 3.194], [0.003, -0.001, 4.453], [-2.554, 3.61, 4.453], [0.005, 3.607, 4.457], [-2.556, 7.221, 4.453], [0.0, 7.222, 4.454], [2.556, 3.611, 4.451], [3.833, 4.51, 4.469], [1.277, 8.123, 4.47], [1.278, 4.51, 4.471], [-1.28, 8.122, 4.471], [1.28, 0.898, 4.47], [-1.274, 4.51, 4.477], [-3.828, 5.409, 5.723], [-1.275, 1.794, 5.721], [1.283, 5.41, 5.724], [1.281, 1.795, 5.724], [-1.276, 5.414, 5.731], [-1.276, 9.025, 5.723], [2.56, 6.306, 5.749], [0.004, 9.918, 5.746], [0.001, 2.688, 5.752], [2.555, 2.694, 5.745], [-2.554, 6.309, 5.752], [0.005, 6.306, 5.751], [-2.557, 3.605, 6.973], [0.003, 3.594, 6.978], [0.005, 7.214, 6.982], [2.556, 3.598, 6.974], [0.002, -0.018, 6.976], [-2.551, 7.216, 6.981], [3.834, 4.485, 7.022], [1.279, 8.11, 7.033], [1.278, 4.488, 7.029], [-1.273, 4.484, 7.031], [1.277, 0.877, 7.03], [-1.273, 8.104, 7.025], [1.271, 5.393, 8.292], [3.826, 5.388, 8.286], [-1.276, 5.396, 8.296], [-3.83, 5.394, 8.306], [-1.278, 9.014, 8.289], [1.277, 1.775, 8.301], [2.551, 6.26, 8.326], [-0.004, 2.638, 8.334], [0.002, 9.882, 8.335], [2.545, 2.656, 8.333], [0.001, 6.269, 8.346], [-2.553, 6.27, 8.344], [-2.553, 3.73, 9.333], [-0.001, 3.723, 9.326], [-0.004, 0.132, 9.341], [2.545, 3.739, 9.339], [0.004, 7.36, 9.356], [-2.552, 7.364, 9.352], [-3.836, 8.026, 9.618], [-1.271, 8.036, 9.62], [1.289, 8.02, 9.632], [3.819, 4.409, 9.621], [-1.272, 4.394, 9.639], [1.264, 4.404, 9.63], [0.055, 5.005, 11.281], [-2.886, 4.872, 11.438], [3.163, 5.071, 11.474], [-0.881, 8.822, 11.478], [1.128, 1.034, 11.623], [-1.918, 7.0, 13.849], [2.156, 2.936, 13.87], [-1.112, 3.888, 13.92], [1.339, 6.043, 13.884], [0.62, 9.028, 14.043], [-0.388, 0.946, 14.18], [-1.187, 9.43, 16.396], [-3.64, 7.621, 16.496], [2.96, 5.214, 16.439], [0.491, 3.37, 16.468], [-2.872, 4.617, 16.353], [-0.329, 6.412, 16.391], [2.287, 2.789, 18.854], [-0.362, 0.988, 18.837], [1.271, 5.786, 18.848], [-1.34, 3.976, 18.726], [0.584, 8.874, 18.791], [-1.868, 7.022, 18.923]]}, "structure_relaxed_in_r2scan": {"lattice_angstrom": [[5.11, 3.613, 0.0], [-5.11, 7.227, 0.0], [2.422, -2.965, 34.66]], "species": ["Li", "Li", "Li", "Li", "Li", "Li", "Li", "Li", "Li", "Li", "Li", "N", "Li", "N", "N", "N", "N", "N", "B", "B", "B", "B", "B", "B", "B", "N", "N", "N", "N", "B", "N", "B", "B", "N", "B", "N", "N", "B", "N", "N", "N", "N", "B", "B", "B", "B", "B", "B", "B", "N", "N", "N", "B", "N", "B", "N", "N", "B", "B", "N", "N", "N", "B", "N", "N", "B", "B", "N", "B", "B", "B", "N", "N", "N", "N", "N", "N", "B", "B", "B", "B", "B", "B", "N", "N", "N", "N", "N", "N", "B", "B", "B", "B", "B", "B", "N", "N", "N", "N", "N", "N", "B", "B", "B", "B", "B", "B", "N", "N", "N", "N", "N", "N", "B", "B", "B", "B", "B", "B", "N", "N", "N", "N", "N", "N", "B", "B", "B", "B", "B", "B", "N", "N", "N", "N", "N", "N", "B", "B", "B", "B", "B", "B", "B", "B", "B", "B", "B", "B", "N", "N", "N", "N", "N", "N", "B", "B", "B", "B", "B", "B", "N", "N", "N", "N", "N", "N", "B", "B", "B", "B", "B", "B", "N", "N", "N", "N", "N", "N", "B", "B", "B", "B", "B", "B", "N", "N", "N", "N", "N", "N", "B", "B", "B", "B", "B", "B", "N", "N", "N", "N", "N", "N", "Li", "Li", "Li", "Li", "Li", "Li", "Li", "Li", "Li", "Li", "Li", "Li", "Li", "Li", "Li", "Li", "Li", "Li", "Li", "Li", "Li", "Li", "Li"], "cartesian_positions_angstrom": [[-2.13, 6.377, -14.028], [-0.128, 0.559, -13.823], [-0.876, 3.558, -13.806], [0.483, 8.251, -13.74], [2.578, 2.088, -13.656], [1.742, 5.271, -13.639], [-0.689, 6.352, -11.562], [-3.64, 6.815, -11.383], [0.942, 3.197, -11.295], [-2.551, 3.792, -11.301], [3.816, 3.476, -11.029], [-2.453, 5.809, -10.114], [-1.234, 8.734, -10.022], [2.393, 2.792, -9.719], [0.26, 10.039, -9.712], [-0.017, 6.257, -9.596], [-0.056, 2.671, -9.563], [2.529, 6.279, -9.571], [-3.757, 5.558, -9.496], [-1.272, 5.48, -9.432], [1.269, 2.036, -9.358], [1.257, 5.593, -9.343], [-1.308, 1.986, -9.341], [-5.078, 7.18, -8.43], [2.552, 3.577, -8.42], [3.835, 4.47, -8.375], [1.28, 8.131, -8.321], [-3.805, 8.148, -8.298], [1.264, 4.514, -8.305], [-0.008, 3.631, -8.31], [-1.287, 4.505, -8.282], [-0.029, 7.241, -8.309], [-2.572, 3.632, -8.306], [-1.277, 8.054, -8.248], [-2.524, 7.395, -8.085], [0.003, 9.93, -7.058], [2.555, 2.708, -7.046], [-1.271, 9.034, -7.06], [-2.568, 6.312, -7.028], [-0.008, 2.709, -7.016], [2.555, 6.317, -7.018], [0.012, 6.312, -7.004], [-3.853, 5.415, -7.03], [-1.278, 1.795, -7.016], [-1.268, 5.424, -6.999], [1.28, 1.829, -6.994], [1.275, 5.417, -6.994], [-0.001, -0.011, -5.771], [2.558, 3.603, -5.768], [3.833, 4.507, -5.757], [1.276, 8.126, -5.748], [-1.277, 8.131, -5.733], [-0.003, 7.225, -5.741], [1.276, 0.902, -5.741], [-2.557, 3.61, -5.743], [1.279, 4.505, -5.741], [-1.28, 4.515, -5.738], [-0.003, 3.609, -5.739], [-2.552, 7.238, -5.72], [-0.001, 9.937, -4.475], [2.556, 2.711, -4.473], [0.001, 6.321, -4.463], [-1.277, 9.033, -4.471], [-2.556, 6.321, -4.466], [2.555, 6.321, -4.468], [-1.278, 1.805, -4.472], [-3.838, 5.419, -4.473], [-0.001, 2.708, -4.466], [-1.276, 5.42, -4.465], [1.278, 1.809, -4.466], [1.278, 5.418, -4.467], [1.278, 8.13, -3.194], [1.278, 0.903, -3.194], [3.832, 4.517, -3.194], [-1.278, 4.517, -3.194], [-1.278, 8.13, -3.194], [1.278, 4.517, -3.194], [-2.555, 7.227, -3.194], [2.555, 3.613, -3.194], [0.0, 3.613, -3.194], [0.0, 7.227, -3.194], [-5.11, 7.227, -3.194], [-2.555, 3.613, -3.194], [-2.555, 6.323, -1.916], [2.555, 2.71, -1.916], [0.0, 2.71, -1.916], [0.0, 6.323, -1.916], [0.0, 9.936, -1.916], [2.555, 6.323, -1.916], [-1.278, 9.033, -1.916], [-1.278, 1.807, -1.916], [1.278, 5.42, -1.916], [-3.832, 5.42, -1.916], [1.278, 1.807, -1.916], [-1.278, 5.42, -1.916], [-1.278, 8.13, -0.639], [3.832, 4.517, -0.639], [1.278, 4.517, -0.639], [1.278, 8.13, -0.639], [1.278, 0.903, -0.639], [-1.278, 4.517, -0.639], [-5.11, 7.227, -0.639], [0.0, 3.613, -0.639], [-2.555, 3.613, -0.639], [-2.555, 7.227, -0.639], [2.555, 3.613, -0.639], [0.0, 7.227, -0.639], [0.0, 9.936, 0.639], [0.0, 2.71, 0.639], [2.555, 6.323, 0.639], [-2.555, 6.323, 0.639], [2.555, 2.71, 0.639], [0.0, 6.323, 0.639], [1.278, 1.807, 0.639], [1.278, 5.42, 0.639], [-1.278, 5.42, 0.639], [-1.278, 9.033, 0.639], [-1.278, 1.807, 0.639], [-3.832, 5.42, 0.639], [1.278, 0.903, 1.916], [1.278, 4.517, 1.916], [-1.278, 4.517, 1.916], [-1.278, 8.13, 1.916], [3.832, 4.517, 1.916], [1.278, 8.13, 1.916], [2.555, 3.613, 1.916], [-2.555, 3.613, 1.916], [0.0, 7.227, 1.916], [-5.11, 7.227, 1.916], [0.0, 3.613, 1.916], [-2.555, 7.227, 1.916], [2.555, 2.71, 3.194], [2.555, 6.323, 3.194], [0.0, 6.323, 3.194], [0.0, 9.936, 3.194], [0.0, 2.71, 3.194], [-2.555, 6.323, 3.194], [-1.278, 1.807, 3.194], [-1.278, 5.42, 3.194], [-3.832, 5.42, 3.194], [1.278, 1.807, 3.194], [1.278, 5.42, 3.194], [-1.278, 9.033, 3.194], [0.001, -0.0, 4.472], [-2.556, 3.614, 4.468], [-0.001, 3.609, 4.471], [-2.552, 7.224, 4.475], [-0.001, 7.228, 4.469], [2.553, 3.612, 4.469], [3.83, 4.515, 4.468], [1.278, 8.13, 4.466], [1.275, 4.515, 4.467], [-1.277, 8.13, 4.467], [1.28, 0.9, 4.468], [-1.277, 4.515, 4.468], [-3.832, 5.42, 5.749], [-1.278, 1.799, 5.748], [1.275, 5.416, 5.746], [1.283, 1.797, 5.751], [-1.282, 5.42, 5.748], [-1.276, 9.029, 5.75], [2.553, 6.318, 5.743], [0.002, 9.934, 5.746], [-0.0, 2.702, 5.747], [2.556, 2.705, 5.744], [-2.555, 6.319, 5.751], [-0.001, 6.32, 5.746], [-2.558, 3.618, 7.001], [-0.005, 3.612, 7.001], [-0.0, 7.24, 7.003], [2.556, 3.609, 7.007], [0.007, -0.002, 7.022], [-2.553, 7.227, 7.042], [3.832, 4.51, 7.021], [1.282, 8.132, 7.022], [1.274, 4.512, 7.019], [-1.28, 4.516, 7.023], [1.279, 0.898, 7.025], [-1.275, 8.13, 7.022], [1.268, 5.424, 8.326], [3.823, 5.412, 8.324], [-1.284, 5.438, 8.34], [-3.818, 5.448, 8.339], [-1.266, 9.035, 8.343], [1.28, 1.784, 8.349], [2.551, 6.301, 8.311], [-0.007, 2.68, 8.302], [0.004, 9.934, 8.325], [2.551, 2.694, 8.321], [0.003, 6.312, 8.321], [-2.545, 6.311, 8.334], [-2.55, 3.76, 9.35], [-0.01, 3.754, 9.318], [-0.006, 0.164, 9.423], [2.536, 3.782, 9.353], [0.013, 7.432, 9.34], [-2.544, 7.324, 9.592], [-3.846, 8.102, 9.574], [-1.239, 8.107, 9.565], [1.306, 8.072, 9.579], [3.797, 4.476, 9.579], [-1.268, 4.436, 9.595], [1.246, 4.452, 9.578], [0.166, 5.004, 11.295], [-2.91, 5.256, 11.24], [3.557, 4.977, 11.51], [-1.044, 8.644, 11.425], [1.294, 0.749, 11.517], [-1.994, 6.979, 13.68], [2.203, 2.97, 13.684], [-1.032, 3.928, 13.836], [1.46, 6.05, 13.796], [0.502, 9.052, 13.814], [-0.23, 1.011, 14.035], [-1.204, 9.462, 16.14], [-3.619, 7.602, 16.291], [3.08, 5.256, 16.189], [0.614, 3.388, 16.233], [-2.917, 4.631, 16.023], [-0.353, 6.413, 16.062], [2.332, 2.824, 18.661], [-0.314, 1.041, 18.597], [1.294, 5.796, 18.467], [-1.315, 4.025, 18.379], [0.591, 8.888, 18.486], [-1.842, 7.048, 18.641]]}}, {"contact_face": "(110)", "contact_strains_percent": [4.0, 4.0], "area_angstrom2": 36.9, "formula": "B64Li24N64", "electron_barrier_eV": 1.84, "hole_barrier_eV": 3.94, "interface_energy_J_per_m2": 2.62, "k_mesh": [4, 4, 1], "largest_force_eV_per_angstrom": 0.117, "relaxation_settled": true, "thickest_mixed_layer_angstrom": 0.0, "contact_atoms": 24, "contact_atoms_over_3.6_angstrom_from_the_semiconductors": 16, "structure_from_the_learned_potential": {"lattice_angstrom": [[5.11, 3.613, 0.0], [-5.11, 3.613, 0.0], [1.174, 1.809, 35.417]], "species": ["Li", "Li", "Li", "Li", "Li", "Li", "Li", "Li", "N", "N", "N", "N", "B", "B", "B", "B", "N", "N", "N", "N", "B", "B", "B", "B", "N", "N", "N", "N", "B", "B", "B", "B", "N", "N", "N", "B", "N", "B", "B", "B", "N", "N", "N", "B", "N", "B", "B", "B", "N", "N", "N", "N", "B", "B", "B", "B", "N", "N", "N", "N", "B", "B", "B", "B", "N", "N", "N", "N", "B", "B", "B", "B", "N", "N", "N", "N", "B", "B", "B", "B", "N", "N", "N", "N", "B", "B", "B", "B", "N", "N", "N", "N", "B", "B", "B", "B", "B", "B", "B", "B", "N", "N", "N", "N", "B", "B", "B", "B", "N", "N", "N", "N", "B", "B", "B", "B", "N", "N", "N", "N", "B", "B", "B", "B", "N", "N", "N", "N", "B", "B", "B", "B", "N", "N", "N", "N", "Li", "Li", "Li", "Li", "Li", "Li", "Li", "Li", "Li", "Li", "Li", "Li", "Li", "Li", "Li", "Li"], "cartesian_positions_angstrom": [[-2.575, 4.088, -14.086], [2.537, 4.087, -14.086], [-0.018, 2.177, -13.969], [-0.019, 5.789, -13.968], [2.558, 2.464, -11.686], [-2.549, 2.464, -11.691], [0.006, 0.178, -11.426], [0.006, 3.797, -11.433], [0.003, 6.209, -9.637], [0.004, 2.603, -9.651], [2.558, 2.589, -9.622], [-2.551, 2.589, -9.63], [1.283, 5.536, -9.355], [1.278, 1.927, -9.358], [-1.274, 5.534, -9.362], [-1.271, 1.929, -9.366], [1.275, 4.45, -8.332], [-3.83, 4.452, -8.342], [3.839, 4.458, -8.35], [-1.27, 4.445, -8.348], [2.562, 3.581, -8.302], [-2.552, 3.577, -8.312], [0.002, 7.199, -8.293], [0.003, 3.572, -8.295], [2.564, 2.683, -7.031], [0.002, 2.683, -7.033], [-2.549, 2.688, -7.038], [-0.004, 6.3, -7.036], [-1.274, 1.789, -6.983], [1.279, 5.412, -6.972], [1.283, 1.795, -6.985], [-1.273, 5.398, -6.988], [-1.285, 0.891, -5.747], [1.272, 4.501, -5.743], [-1.274, 4.504, -5.75], [-0.004, -0.004, -5.733], [1.279, 0.886, -5.756], [-2.55, 3.605, -5.733], [2.55, 3.606, -5.732], [-0.001, 3.599, -5.729], [0.007, 6.314, -4.478], [-2.548, 2.704, -4.476], [2.549, 2.704, -4.477], [1.287, 5.42, -4.455], [0.01, 2.7, -4.472], [-1.269, 1.807, -4.456], [-1.279, 5.424, -4.459], [1.282, 1.798, -4.46], [1.278, 4.517, -3.194], [-1.278, 4.517, -3.194], [-1.278, 0.903, -3.194], [1.278, 0.903, -3.194], [-2.555, 3.613, -3.194], [0.0, 0.0, -3.194], [0.0, 3.613, -3.194], [2.555, 3.613, -3.194], [-2.555, 2.71, -1.916], [0.0, 6.323, -1.916], [0.0, 2.71, -1.916], [2.555, 2.71, -1.916], [-1.278, 5.42, -1.916], [1.278, 1.807, -1.916], [1.278, 5.42, -1.916], [-1.278, 1.807, -1.916], [-1.278, 4.517, -0.639], [1.278, 0.903, -0.639], [1.278, 4.517, -0.639], [-1.278, 0.903, -0.639], [-5.11, 3.613, -0.639], [2.555, 3.613, -0.639], [-2.555, 3.613, -0.639], [0.0, 3.613, -0.639], [0.0, 6.323, 0.639], [2.555, 2.71, 0.639], [-2.555, 2.71, 0.639], [0.0, 2.71, 0.639], [1.278, 1.807, 0.639], [-1.278, 1.807, 0.639], [-1.278, 5.42, 0.639], [1.278, 5.42, 0.639], [1.278, 0.903, 1.916], [-1.278, 0.903, 1.916], [-1.278, 4.517, 1.916], [1.278, 4.517, 1.916], [2.555, 3.613, 1.916], [0.0, 3.613, 1.916], [-5.11, 3.613, 1.916], [-2.555, 3.613, 1.916], [2.555, 2.71, 3.194], [0.0, 2.71, 3.194], [0.0, 6.323, 3.194], [-2.555, 2.71, 3.194], [-1.278, 1.807, 3.194], [1.278, 5.42, 3.194], [1.278, 1.807, 3.194], [-1.278, 5.42, 3.194], [-2.553, 3.616, 4.454], [0.006, 3.609, 4.456], [2.56, 3.611, 4.459], [0.0, -0.003, 4.461], [1.28, 4.509, 4.479], [-1.272, 4.507, 4.475], [-1.275, 0.899, 4.477], [1.276, 0.896, 4.478], [-1.276, 1.805, 5.731], [1.282, 5.414, 5.734], [-1.276, 5.411, 5.731], [1.279, 1.802, 5.732], [-2.554, 2.702, 5.746], [0.002, 6.307, 5.75], [0.003, 2.699, 5.75], [2.556, 2.698, 5.753], [-0.004, -0.006, 6.976], [2.552, 3.605, 6.985], [-0.0, 3.606, 6.978], [-2.557, 3.606, 6.978], [-1.283, 0.889, 7.035], [1.275, 0.887, 7.035], [1.275, 4.496, 7.032], [-1.278, 4.494, 7.034], [-1.28, 5.388, 8.296], [-1.274, 1.792, 8.29], [1.281, 5.395, 8.302], [1.271, 1.782, 8.306], [2.552, 2.645, 8.338], [-0.005, 6.266, 8.34], [0.001, 2.655, 8.332], [-2.551, 2.656, 8.34], [2.567, 3.74, 9.349], [0.006, 0.125, 9.361], [-2.549, 3.74, 9.36], [0.007, 3.742, 9.348], [1.287, 4.407, 9.616], [-3.827, 4.411, 9.621], [-1.27, 4.414, 9.648], [3.841, 4.423, 9.639], [-1.244, 2.018, 11.407], [-1.246, 5.628, 11.41], [1.313, 4.311, 11.684], [-3.8, 4.311, 11.688], [-1.348, 3.999, 13.95], [3.768, 4.005, 13.951], [1.209, 2.308, 14.083], [1.204, 5.917, 14.083], [1.15, 4.068, 16.539], [-1.4, 5.849, 16.438], [-1.402, 2.235, 16.441], [-3.959, 4.07, 16.538], [1.149, 2.231, 18.967], [-1.406, 4.061, 18.873], [3.704, 4.06, 18.873], [1.15, 5.845, 18.966]]}, "structure_relaxed_in_r2scan": {"lattice_angstrom": [[5.11, 3.613, 0.0], [-5.11, 3.613, 0.0], [1.171, 1.823, 34.482]], "species": ["Li", "Li", "Li", "Li", "Li", "Li", "Li", "Li", "N", "N", "N", "N", "B", "B", "B", "B", "N", "N", "N", "N", "B", "B", "B", "B", "N", "N", "N", "N", "B", "B", "B", "B", "N", "N", "N", "B", "N", "B", "B", "B", "N", "N", "N", "B", "N", "B", "B", "B", "N", "N", "N", "N", "B", "B", "B", "B", "N", "N", "N", "N", "B", "B", "B", "B", "N", "N", "N", "N", "B", "B", "B", "B", "N", "N", "N", "N", "B", "B", "B", "B", "N", "N", "N", "N", "B", "B", "B", "B", "N", "N", "N", "N", "B", "B", "B", "B", "B", "B", "B", "B", "N", "N", "N", "N", "B", "B", "B", "B", "N", "N", "N", "N", "B", "B", "B", "B", "N", "N", "N", "N", "B", "B", "B", "B", "N", "N", "N", "N", "B", "B", "B", "B", "N", "N", "N", "N", "Li", "Li", "Li", "Li", "Li", "Li", "Li", "Li", "Li", "Li", "Li", "Li", "Li", "Li", "Li", "Li"], "cartesian_positions_angstrom": [[-2.569, 4.123, -13.785], [2.54, 4.122, -13.788], [-0.014, 2.131, -13.636], [-0.014, 5.747, -13.631], [2.56, 2.474, -11.538], [-2.556, 2.472, -11.537], [-0.005, 0.18, -11.273], [-0.006, 3.772, -11.283], [0.0, 6.29, -9.576], [0.001, 2.676, -9.578], [2.555, 2.666, -9.569], [-2.556, 2.664, -9.568], [1.277, 5.589, -9.388], [1.278, 1.972, -9.394], [-1.278, 5.584, -9.397], [-1.277, 1.967, -9.403], [1.274, 4.512, -8.316], [-3.832, 4.511, -8.315], [3.832, 4.509, -8.317], [-1.274, 4.511, -8.316], [2.553, 3.627, -8.34], [-2.553, 3.627, -8.34], [0.001, 7.24, -8.325], [-0.0, 3.622, -8.325], [2.556, 2.715, -7.024], [0.001, 2.714, -7.02], [-2.555, 2.715, -7.024], [-0.002, 6.328, -7.022], [-1.278, 1.815, -7.014], [1.278, 5.43, -7.012], [1.279, 1.815, -7.012], [-1.279, 5.427, -7.01], [-1.279, 0.905, -5.747], [1.278, 4.518, -5.747], [-1.277, 4.516, -5.744], [-0.002, 0.002, -5.748], [1.278, 0.902, -5.747], [-2.554, 3.614, -5.748], [2.554, 3.614, -5.749], [0.001, 3.614, -5.746], [-0.0, 6.325, -4.47], [-2.556, 2.71, -4.469], [2.555, 2.711, -4.47], [1.276, 5.421, -4.468], [0.001, 2.71, -4.468], [-1.278, 1.808, -4.468], [-1.278, 5.422, -4.467], [1.279, 1.807, -4.469], [1.278, 4.517, -3.194], [-1.278, 4.517, -3.194], [-1.278, 0.903, -3.194], [1.278, 0.903, -3.194], [-2.555, 3.613, -3.194], [0.0, 0.0, -3.194], [0.0, 3.613, -3.194], [2.555, 3.613, -3.194], [-2.555, 2.71, -1.916], [0.0, 6.323, -1.916], [0.0, 2.71, -1.916], [2.555, 2.71, -1.916], [-1.278, 5.42, -1.916], [1.278, 1.807, -1.916], [1.278, 5.42, -1.916], [-1.278, 1.807, -1.916], [-1.278, 4.517, -0.639], [1.278, 0.903, -0.639], [1.278, 4.517, -0.639], [-1.278, 0.903, -0.639], [-5.11, 3.613, -0.639], [2.555, 3.613, -0.639], [-2.555, 3.613, -0.639], [0.0, 3.613, -0.639], [0.0, 6.323, 0.639], [2.555, 2.71, 0.639], [-2.555, 2.71, 0.639], [0.0, 2.71, 0.639], [1.278, 1.807, 0.639], [-1.278, 1.807, 0.639], [-1.278, 5.42, 0.639], [1.278, 5.42, 0.639], [1.278, 0.903, 1.916], [-1.278, 0.903, 1.916], [-1.278, 4.517, 1.916], [1.278, 4.517, 1.916], [2.555, 3.613, 1.916], [0.0, 3.613, 1.916], [-5.11, 3.613, 1.916], [-2.555, 3.613, 1.916], [2.555, 2.71, 3.194], [0.0, 2.71, 3.194], [0.0, 6.323, 3.194], [-2.555, 2.71, 3.194], [-1.278, 1.807, 3.194], [1.278, 5.42, 3.194], [1.278, 1.807, 3.194], [-1.278, 5.42, 3.194], [-2.555, 3.617, 4.467], [0.001, 3.615, 4.468], [2.554, 3.615, 4.468], [-0.002, 0.0, 4.469], [1.278, 4.519, 4.471], [-1.276, 4.518, 4.471], [-1.279, 0.905, 4.47], [1.276, 0.903, 4.47], [-1.278, 1.809, 5.747], [1.279, 5.423, 5.749], [-1.277, 5.422, 5.749], [1.277, 1.806, 5.749], [-2.555, 2.713, 5.745], [0.0, 6.324, 5.749], [0.0, 2.71, 5.745], [2.554, 2.71, 5.747], [0.001, 0.01, 7.014], [2.553, 3.622, 7.011], [0.001, 3.622, 7.011], [-2.556, 3.623, 7.014], [-1.279, 0.908, 7.021], [1.277, 0.91, 7.027], [1.276, 4.523, 7.024], [-1.277, 4.522, 7.024], [-1.276, 5.431, 8.329], [-1.28, 1.82, 8.325], [1.281, 5.437, 8.34], [1.274, 1.82, 8.344], [2.555, 2.703, 8.318], [0.0, 6.317, 8.318], [-0.004, 2.706, 8.316], [-2.553, 2.709, 8.317], [2.555, 3.784, 9.384], [-0.002, 0.166, 9.394], [-2.555, 3.772, 9.414], [0.002, 3.781, 9.392], [1.28, 4.473, 9.57], [-3.836, 4.471, 9.573], [-1.273, 4.483, 9.579], [3.83, 4.485, 9.578], [-1.276, 1.994, 11.286], [-1.286, 5.552, 11.31], [1.284, 4.304, 11.551], [-3.842, 4.257, 11.549], [-1.34, 3.95, 13.7], [3.781, 3.961, 13.69], [1.217, 2.322, 13.843], [1.211, 5.927, 13.855], [1.17, 4.06, 16.24], [-1.382, 5.843, 16.096], [-1.383, 2.225, 16.103], [-3.938, 4.064, 16.238], [1.159, 2.217, 18.518], [-1.394, 4.076, 18.379], [3.713, 4.071, 18.381], [1.16, 5.834, 18.518]]}}, {"contact_face": "(100)", "contact_strains_percent": [4.0, -2.0], "area_angstrom2": 36.9, "formula": "B64Li26N64", "electron_barrier_eV": 2.16, "hole_barrier_eV": 3.62, "interface_energy_J_per_m2": 2.68, "k_mesh": [6, 4, 1], "largest_force_eV_per_angstrom": 0.121, "relaxation_settled": false, "thickest_mixed_layer_angstrom": 0.0, "contact_atoms": 26, "contact_atoms_over_3.6_angstrom_from_the_semiconductors": 18, "structure_from_the_learned_potential": {"lattice_angstrom": [[-5.11, 0.0, 0.0], [-2.555, -7.227, 0.0], [-1.297, 3.007, 35.492]], "species": ["Li", "Li", "Li", "Li", "Li", "Li", "Li", "N", "N", "N", "N", "B", "B", "B", "B", "N", "N", "N", "N", "B", "B", "B", "B", "N", "N", "N", "N", "B", "B", "B", "B", "N", "N", "N", "N", "B", "B", "B", "B", "N", "N", "N", "N", "B", "B", "B", "B", "N", "N", "N", "N", "B", "B", "B", "B", "N", "N", "N", "N", "B", "B", "B", "B", "N", "N", "N", "N", "B", "B", "B", "B", "N", "N", "N", "N", "B", "B", "B", "B", "N", "N", "N", "N", "B", "B", "B", "B", "N", "N", "N", "N", "B", "B", "B", "B", "B", "B", "B", "B", "N", "N", "N", "N", "B", "B", "B", "N", "B", "N", "N", "N", "B", "B", "B", "B", "N", "N", "N", "N", "B", "B", "B", "B", "N", "N", "N", "N", "B", "B", "B", "B", "N", "N", "N", "N", "Li", "Li", "Li", "Li", "Li", "Li", "Li", "Li", "Li", "Li", "Li", "Li", "Li", "Li", "Li", "Li", "Li", "Li", "Li"], "cartesian_positions_angstrom": [[-5.103, -3.947, -13.754], [-2.548, -2.169, -13.326], [-2.546, -5.864, -13.286], [-5.099, -1.194, -11.692], [-5.097, -6.975, -11.392], [-6.391, -3.956, -11.13], [-3.818, -3.956, -11.131], [-5.106, -4.662, -9.659], [-2.55, -4.644, -9.634], [-2.554, -0.991, -9.627], [-5.11, -1.005, -9.623], [-3.831, -1.677, -9.377], [-1.279, -1.679, -9.38], [-6.386, -5.331, -9.348], [-3.825, -5.329, -9.351], [-1.273, -2.776, -8.355], [-3.832, -2.778, -8.358], [-3.83, -6.387, -8.331], [-6.388, -6.39, -8.327], [0.0, -0.038, -8.3], [-2.553, -0.038, -8.294], [-2.552, -3.642, -8.289], [-5.107, -3.644, -8.291], [-5.105, -4.541, -7.035], [-2.55, -4.541, -7.03], [-5.111, -0.934, -7.036], [-2.553, -0.934, -7.029], [-1.274, -1.823, -6.984], [-3.835, -1.824, -6.985], [-6.384, -5.431, -6.978], [-3.825, -5.434, -6.977], [-3.832, -2.733, -5.748], [-6.381, -6.344, -5.749], [-1.273, -2.731, -5.749], [-3.83, -6.344, -5.746], [-2.552, -3.628, -5.725], [-5.107, -3.628, -5.728], [-5.103, -7.239, -5.728], [-2.551, -7.24, -5.732], [-2.558, -4.53, -4.472], [-5.112, -4.527, -4.477], [-5.107, -0.914, -4.476], [-2.551, -0.917, -4.478], [-3.83, -1.813, -4.454], [-6.388, -5.426, -4.454], [-1.272, -1.814, -4.452], [-3.835, -5.426, -4.455], [-6.387, -6.323, -3.194], [-3.832, -6.323, -3.194], [-3.832, -2.71, -3.194], [-1.278, -2.71, -3.194], [-5.11, -3.613, -3.194], [-2.555, -3.613, -3.194], [-2.555, 0.0, -3.194], [0.0, 0.0, -3.194], [-5.11, -4.517, -1.916], [-2.555, -4.517, -1.916], [-2.555, -0.903, -1.916], [-5.11, -0.903, -1.916], [-3.832, -1.807, -1.916], [-1.278, -1.807, -1.916], [-3.832, -5.42, -1.916], [-6.387, -5.42, -1.916], [-3.832, -2.71, -0.639], [-1.278, -2.71, -0.639], [-3.832, -6.323, -0.639], [-6.387, -6.323, -0.639], [-2.555, 0.0, -0.639], [0.0, 0.0, -0.639], [-2.555, -3.613, -0.639], [-5.11, -3.613, -0.639], [-2.555, -0.903, 0.639], [-5.11, -0.903, 0.639], [-2.555, -4.517, 0.639], [-5.11, -4.517, 0.639], [-3.832, -5.42, 0.639], [-6.387, -5.42, 0.639], [-1.278, -1.807, 0.639], [-3.832, -1.807, 0.639], [-3.832, -6.323, 1.916], [-6.387, -6.323, 1.916], [-1.278, -2.71, 1.916], [-3.832, -2.71, 1.916], [-2.555, -3.613, 1.916], [-5.11, -3.613, 1.916], [0.0, 0.0, 1.916], [-2.555, 0.0, 1.916], [-2.555, -4.517, 3.194], [-5.11, -4.517, 3.194], [-5.11, -0.903, 3.194], [-2.555, -0.903, 3.194], [-1.278, -1.807, 3.194], [-3.832, -1.807, 3.194], [-6.387, -5.42, 3.194], [-3.832, -5.42, 3.194], [-5.108, -7.228, 4.455], [-5.114, -3.615, 4.451], [-2.557, -3.614, 4.45], [-2.558, -7.231, 4.45], [-6.391, -6.336, 4.474], [-3.836, -2.719, 4.479], [-1.282, -2.717, 4.476], [-3.832, -6.331, 4.474], [-6.393, -5.43, 5.726], [-3.836, -5.427, 5.726], [-3.83, -1.818, 5.733], [-5.116, -4.53, 5.75], [-1.28, -1.818, 5.728], [-2.555, -0.922, 5.746], [-5.111, -0.922, 5.744], [-2.56, -4.528, 5.746], [-7.67, -7.235, 6.979], [-5.114, -3.616, 6.983], [-5.117, -7.232, 6.974], [-2.56, -3.62, 6.981], [-6.394, -6.342, 7.03], [-3.835, -2.734, 7.036], [-1.284, -2.734, 7.028], [-3.84, -6.34, 7.032], [-6.391, -5.435, 8.283], [-3.839, -5.43, 8.281], [-1.282, -1.839, 8.288], [-3.836, -1.836, 8.3], [-5.114, -0.964, 8.332], [-2.56, -0.963, 8.324], [-5.117, -4.568, 8.354], [-2.558, -4.573, 8.351], [-2.558, -7.128, 9.35], [-5.119, -7.132, 9.346], [-5.117, -3.474, 9.382], [-2.558, -3.48, 9.381], [-3.836, -2.802, 9.614], [-1.285, -2.784, 9.618], [-6.392, -6.439, 9.627], [-3.84, -6.456, 9.651], [-5.135, -5.743, 11.126], [-2.558, -5.739, 11.123], [-1.271, -1.531, 11.361], [-3.826, -2.98, 11.692], [-3.84, -0.433, 13.285], [-6.39, -3.948, 13.266], [-3.841, -5.835, 13.73], [-1.287, -1.296, 14.796], [-6.399, -5.718, 15.441], [-3.838, -3.275, 14.991], [-1.284, -3.344, 16.939], [-3.842, -0.985, 16.76], [-3.842, -5.939, 16.852], [-6.398, -5.809, 18.672], [-3.838, -3.487, 18.495], [-1.288, -1.0, 18.61], [-3.844, -1.086, 19.973], [-3.845, -5.586, 20.511], [-1.288, -3.605, 20.633]]}, "structure_relaxed_in_r2scan": {"lattice_angstrom": [[-5.11, 0.0, 0.0], [-2.555, -7.227, 0.0], [-1.284, 3.215, 35.17]], "species": ["Li", "Li", "Li", "Li", "Li", "Li", "Li", "N", "N", "N", "N", "B", "B", "B", "B", "N", "N", "N", "N", "B", "B", "B", "B", "N", "N", "N", "N", "B", "B", "B", "B", "N", "N", "N", "N", "B", "B", "B", "B", "N", "N", "N", "N", "B", "B", "B", "B", "N", "N", "N", "N", "B", "B", "B", "B", "N", "N", "N", "N", "B", "B", "B", "B", "N", "N", "N", "N", "B", "B", "B", "B", "N", "N", "N", "N", "B", "B", "B", "B", "N", "N", "N", "N", "B", "B", "B", "B", "N", "N", "N", "N", "B", "B", "B", "B", "B", "B", "B", "B", "N", "N", "N", "N", "B", "B", "B", "N", "B", "N", "N", "N", "B", "B", "B", "B", "N", "N", "N", "N", "B", "B", "B", "B", "N", "N", "N", "N", "B", "B", "B", "B", "N", "N", "N", "N", "Li", "Li", "Li", "Li", "Li", "Li", "Li", "Li", "Li", "Li", "Li", "Li", "Li", "Li", "Li", "Li", "Li", "Li", "Li"], "cartesian_positions_angstrom": [[-5.101, -4.222, -13.616], [-2.554, -2.456, -13.308], [-2.547, -6.162, -13.188], [-5.112, -1.382, -11.479], [-5.111, -7.955, -11.407], [-6.429, -3.739, -11.028], [-3.789, -3.739, -11.027], [-5.109, -4.613, -9.607], [-2.554, -4.624, -9.607], [-2.554, -0.838, -9.52], [-5.109, -0.895, -9.581], [-3.812, -1.64, -9.569], [-1.295, -1.642, -9.572], [-6.385, -5.298, -9.317], [-3.833, -5.298, -9.316], [-1.28, -2.722, -8.351], [-3.828, -2.722, -8.352], [-3.828, -6.332, -8.281], [-6.39, -6.331, -8.281], [0.001, -0.018, -8.343], [-2.554, 0.001, -8.308], [-2.554, -3.58, -8.322], [-5.109, -3.579, -8.329], [-5.109, -4.506, -7.02], [-2.554, -4.504, -7.018], [-5.108, -0.913, -7.034], [-2.554, -0.904, -7.013], [-1.28, -1.805, -7.037], [-3.826, -1.806, -7.037], [-6.39, -5.407, -6.99], [-3.829, -5.407, -6.99], [-3.832, -2.71, -5.75], [-6.385, -6.326, -5.741], [-1.277, -2.71, -5.75], [-3.831, -6.325, -5.741], [-2.555, -3.605, -5.746], [-5.109, -3.606, -5.744], [-5.108, -7.236, -5.745], [-2.553, -7.235, -5.753], [-2.556, -4.514, -4.47], [-5.111, -4.514, -4.467], [-5.109, -0.905, -4.471], [-2.554, -0.906, -4.467], [-3.832, -1.807, -4.472], [-6.388, -5.417, -4.466], [-1.276, -1.807, -4.472], [-3.834, -5.418, -4.465], [-6.387, -6.323, -3.194], [-3.832, -6.323, -3.194], [-3.832, -2.71, -3.194], [-1.278, -2.71, -3.194], [-5.11, -3.613, -3.194], [-2.555, -3.613, -3.194], [-2.555, 0.0, -3.194], [0.0, 0.0, -3.194], [-5.11, -4.517, -1.916], [-2.555, -4.517, -1.916], [-2.555, -0.903, -1.916], [-5.11, -0.903, -1.916], [-3.832, -1.807, -1.916], [-1.278, -1.807, -1.916], [-3.832, -5.42, -1.916], [-6.387, -5.42, -1.916], [-3.832, -2.71, -0.639], [-1.278, -2.71, -0.639], [-3.832, -6.323, -0.639], [-6.387, -6.323, -0.639], [-2.555, 0.0, -0.639], [0.0, 0.0, -0.639], [-2.555, -3.613, -0.639], [-5.11, -3.613, -0.639], [-2.555, -0.903, 0.639], [-5.11, -0.903, 0.639], [-2.555, -4.517, 0.639], [-5.11, -4.517, 0.639], [-3.832, -5.42, 0.639], [-6.387, -5.42, 0.639], [-1.278, -1.807, 0.639], [-3.832, -1.807, 0.639], [-3.832, -6.323, 1.916], [-6.387, -6.323, 1.916], [-1.278, -2.71, 1.916], [-3.832, -2.71, 1.916], [-2.555, -3.613, 1.916], [-5.11, -3.613, 1.916], [0.0, 0.0, 1.916], [-2.555, 0.0, 1.916], [-2.555, -4.517, 3.194], [-5.11, -4.517, 3.194], [-5.11, -0.903, 3.194], [-2.555, -0.903, 3.194], [-1.278, -1.807, 3.194], [-3.832, -1.807, 3.194], [-6.387, -5.42, 3.194], [-3.832, -5.42, 3.194], [-5.11, -7.224, 4.465], [-5.11, -3.614, 4.472], [-2.557, -3.613, 4.471], [-2.553, -7.224, 4.465], [-6.386, -6.32, 4.469], [-3.834, -2.711, 4.472], [-1.278, -2.712, 4.466], [-3.832, -6.322, 4.469], [-6.387, -5.411, 5.745], [-3.832, -5.412, 5.744], [-3.833, -1.814, 5.752], [-5.109, -4.516, 5.751], [-1.276, -1.815, 5.744], [-2.555, -0.906, 5.74], [-5.109, -0.904, 5.74], [-2.555, -4.516, 5.75], [-7.662, -7.215, 6.991], [-5.111, -3.611, 7.036], [-5.112, -7.215, 6.99], [-2.552, -3.612, 7.037], [-6.387, -6.313, 7.018], [-3.831, -2.718, 7.031], [-1.277, -2.711, 7.015], [-3.832, -6.314, 7.018], [-6.387, -5.39, 8.324], [-3.832, -5.39, 8.327], [-1.276, -1.808, 8.31], [-3.831, -1.822, 8.342], [-5.106, -0.913, 8.281], [-2.556, -0.912, 8.281], [-5.112, -4.529, 8.351], [-2.552, -4.53, 8.352], [-2.554, -7.106, 9.318], [-5.107, -7.106, 9.318], [-5.123, -3.446, 9.562], [-2.537, -3.446, 9.562], [-3.83, -2.703, 9.578], [-1.275, -2.654, 9.52], [-6.385, -6.431, 9.609], [-3.83, -6.42, 9.603], [-5.142, -5.548, 11.022], [-2.524, -5.549, 11.026], [-1.278, -2.426, 11.396], [-3.833, -3.13, 11.511], [-3.842, -0.629, 13.309], [-6.392, -4.16, 13.277], [-3.848, -5.958, 13.626], [-1.278, -1.369, 14.729], [-6.397, -5.88, 15.457], [-3.826, -3.416, 14.843], [-1.253, -3.378, 16.84], [-3.82, -1.175, 16.713], [-3.836, -6.049, 16.692], [-6.383, -5.917, 18.576], [-3.818, -3.709, 18.311], [-1.253, -0.961, 18.465], [-3.824, -1.268, 19.816], [-3.825, -5.636, 20.466], [-1.268, -3.591, 20.324]]}}], "notes_on_the_results": {"notes": ["the relaxation of cell 3 stopped before it had settled, so those values aren't a fully relaxed interface's", "the search could add or remove atoms at the chemical potentials given, as if from a reservoir, and the interface energy includes what that gained; had the two crystals been their only source, with pure elements left over, the same cells would give 2.62 J/m², or less if those elements reacted in turn"]}, "run_times": ["structure search with the learned potential PET-MAD, 3 runs (152 to 226 atoms): 643 to 1,501 s each on 16 vCPUs (AMD EPYC, Intel Xeon).", "r²SCAN relaxation in our DFT code, 3 runs (152 to 226 atoms): 118 to 413 s each on 16 vCPUs (AMD EPYC, Intel Xeon).", "r²SCAN single point in our DFT code (226 atoms): 419 s on 16 vCPUs (AMD EPYC).", "r²SCAN single point in our DFT code, 2 runs (152 to 154 atoms): 61 to 72 s each on 16 vCPUs (AMD EPYC)."]}